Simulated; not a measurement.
{"series": "Ru(acac)* → Ru(CH3C(O)CHC(CH2)O)* + H* (acac is acetylacetonate, C5H7O2), on the clean faces of conductors", "what_changes": "the face", "about": "These values are gathered from the members' own records, and the series may have further members that aren't given here. A pair of members is compared in the methods that have both. The methods disagree on it if two put it in opposite orders, each by more than any stated margin, and it's otherwise too close to tell if one is within that margin. Signs are counted likewise. A percentage is null where the mean size is within the margin. Agreement between methods doesn't show that they're right.", "quantities": [{"quantity": "the reaction's energy, in eV", "methods_and_checks": ["Plane-wave PAW DFT. rev-vdW-DF2 made the structures and vibrations, from starts that learned potentials proposed, and r²SCAN+rVV10, optB88-vdW and RPBE are single points on those structures. optB88-vdW is close kin to rev-vdW-DF2, so their agreement shows little, and RPBE has no dispersion, so it binds large fragments too weakly. A star marks what is adsorbed. Each fragment is alone in its cell on a clean face, where a film that grows is crowded and rough. Energies are electronic, with no zero-point energy unless they say so. Against 9 binding energies of H, O and small molecules on Ru, Rh and Ir, derived from measurements, the mean absolute error was 0.33 eV (29% of the mean size) in rev-vdW-DF2, 0.49 (43%) in r²SCAN+rVV10, 0.33 (29%) in optB88-vdW and 0.29 (25%) in RPBE. In rev-vdW-DF2, all of them were too strong. RPBE's error is mostly that of NH₃ and two alkanes, which it binds too weakly or not at all. In rev-vdW-DF2, 7 differences between them of over 0.2 eV (0.61 on average) were 25% off, and 100% had the right sign. So rev-vdW-DF2 missed our pass mark (0.2 eV and 25%, with differences under 50% off and 85% right in sign). Trends between faces are barely tested. No measured case had a halogen, a precursor or a large ligand, or was on Mo or a compound. In all 26 whole reactions that were checked against tabulated enthalpies (of metal halides, carbonyls and RuO₄), all four methods put the way from the gaseous precursor to the film too far uphill, by a mean 1.6 to 1.9 eV a molecule (47% to 57% of the mean size). Their spread doesn't show this error, and how it's shared among the steps is unknown."], "members": [{"member": "Ru(0001)", "rev-vdW-DF2": -0.72, "r²SCAN+rVV10": -0.91, "optB88-vdW": -0.56, "RPBE": 0.11}, {"member": "Ru(10-11)", "rev-vdW-DF2": -0.56, "r²SCAN+rVV10": -0.67, "optB88-vdW": -0.4, "RPBE": -0.41}, {"member": "Ru(10-15)", "rev-vdW-DF2": -0.71, "r²SCAN+rVV10": -0.78, "optB88-vdW": -0.63, "RPBE": -0.52}, {"member": "RuAl(110)", "rev-vdW-DF2": -0.5, "r²SCAN+rVV10": -0.69, "optB88-vdW": -0.34, "RPBE": -0.29}], "agreement": {"margin": 0.05, "all methods but RPBE": {"on_each_member's_sign": {"agree": 4, "disagree": 0}, "on_each_pair's_order": {"agree": 4, "disagree": 1, "too_close_to_tell": 1}}, "all methods": {"on_each_member's_sign": {"agree": 3, "disagree": 1}, "on_each_pair's_order": {"agree": 2, "disagree": 3, "too_close_to_tell": 1}}, "r²SCAN+rVV10 against rev-vdW-DF2": {"on_each_member's_sign": {"agree": 4, "disagree": 0}, "on_each_pair's_order": {"agree": 4, "disagree": 0, "too_close_to_tell": 2}, "mean_difference": -0.14, "mean_absolute_difference_as_percent_of_the_mean_size": 22.5, "mean_absolute_difference_in_changes_between_members_as_percent_of_their_mean_size": 54.3}, "optB88-vdW against rev-vdW-DF2": {"on_each_member's_sign": {"agree": 4, "disagree": 0}, "on_each_pair's_order": {"agree": 5, "disagree": 0, "too_close_to_tell": 1}, "mean_difference": 0.14, "mean_absolute_difference_as_percent_of_the_mean_size": 22.5, "mean_absolute_difference_in_changes_between_members_as_percent_of_their_mean_size": 29.6}, "RPBE against rev-vdW-DF2": {"on_each_member's_sign": {"agree": 3, "disagree": 1}, "on_each_pair's_order": {"agree": 3, "disagree": 2, "too_close_to_tell": 1}, "mean_difference": 0.345, "mean_absolute_difference_as_percent_of_the_mean_size": 55.4, "mean_absolute_difference_in_changes_between_members_as_percent_of_their_mean_size": 254.3}}}, {"quantity": "the barrier, as the rise from the reactants to the highest of them, the top and the products, in eV", "methods_and_checks": ["Plane-wave PAW DFT. rev-vdW-DF2 made the structures and vibrations, from starts that learned potentials proposed, and r²SCAN+rVV10, optB88-vdW and RPBE are single points on those structures. optB88-vdW is close kin to rev-vdW-DF2, so their agreement shows little, and RPBE has no dispersion, so it binds large fragments too weakly. A star marks what is adsorbed. Each fragment is alone in its cell on a clean face, where a film that grows is crowded and rough. Energies are electronic, with no zero-point energy unless they say so. Against 15 barriers of small molecules on Ru, Rh, Ir and NiAl, derived from measurements (three are those of functionals that match molecular beams, one of them RPBE), the mean absolute error was 0.41 eV (46% of the mean size) in rev-vdW-DF2, 0.50 (55%) in r²SCAN+rVV10, 0.35 (39%) in optB88-vdW and 0.16 (18%) in RPBE. On average rev-vdW-DF2 put the 7 from the gas 0.56 eV (77%) too low, the 5 splittings on the surface 0.29 eV (31%) too low and the 3 recombinations 0.28 eV (22%) too high. In rev-vdW-DF2, 29 differences between them of over 0.2 eV (0.87 on average) were 58% off, and 86% had the right sign. So rev-vdW-DF2 missed our pass mark (0.2 eV and 25%, with differences under 50% off and 85% right in sign). RPBE met it. Trends between faces are barely tested. No measured case had a halogen, a precursor or a large ligand, or was on Mo or a silicide. In all 26 whole reactions that were checked against tabulated enthalpies (of metal halides, carbonyls and RuO₄), all four methods put the way from the gaseous precursor to the film too far uphill, by a mean 1.6 to 1.9 eV a molecule (47% to 57% of the mean size). Their spread doesn't show this error, and how it's shared among the steps is unknown."], "members": [{"member": "Ru(0001)", "rev-vdW-DF2": 0.23, "r²SCAN+rVV10": 0.08, "optB88-vdW": 0.43, "RPBE": 1.06}, {"member": "Ru(10-11)", "rev-vdW-DF2": 0.2, "r²SCAN+rVV10": 0.14, "optB88-vdW": 0.34, "RPBE": 0.31}, {"member": "Ru(10-15)", "rev-vdW-DF2": 0.33, "r²SCAN+rVV10": 0.3, "optB88-vdW": 0.47, "RPBE": 0.61}, {"member": "RuAl(110)", "rev-vdW-DF2": 0.27, "r²SCAN+rVV10": 0.17, "optB88-vdW": 0.36, "RPBE": 0.46}], "agreement": {"margin": 0.05, "all methods but RPBE": {"on_each_member's_sign": {"agree": 4, "disagree": 0}, "on_each_pair's_order": {"agree": 2, "disagree": 2, "too_close_to_tell": 2}}, "all methods": {"on_each_member's_sign": {"agree": 4, "disagree": 0}, "on_each_pair's_order": {"agree": 2, "disagree": 3, "too_close_to_tell": 1}}, "r²SCAN+rVV10 against rev-vdW-DF2": {"on_each_member's_sign": {"agree": 4, "disagree": 0}, "on_each_pair's_order": {"agree": 3, "disagree": 0, "too_close_to_tell": 3}, "mean_difference": -0.085, "mean_absolute_difference_as_percent_of_the_mean_size": 33.0, "mean_absolute_difference_in_changes_between_members_as_percent_of_their_mean_size": 93.0}, "optB88-vdW against rev-vdW-DF2": {"on_each_member's_sign": {"agree": 4, "disagree": 0}, "on_each_pair's_order": {"agree": 2, "disagree": 0, "too_close_to_tell": 4}, "mean_difference": 0.142, "mean_absolute_difference_as_percent_of_the_mean_size": 55.3, "mean_absolute_difference_in_changes_between_members_as_percent_of_their_mean_size": 76.7}, "RPBE against rev-vdW-DF2": {"on_each_member's_sign": {"agree": 4, "disagree": 0}, "on_each_pair's_order": {"agree": 3, "disagree": 1, "too_close_to_tell": 2}, "mean_difference": 0.353, "mean_absolute_difference_as_percent_of_the_mean_size": 136.9, "mean_absolute_difference_in_changes_between_members_as_percent_of_their_mean_size": 523.3}}}]}